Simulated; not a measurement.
{"formula": "Hf2RuPdBi2", "space_group": "I-42d", "property": "point defect", "of": {"defect": "Bi vacancy"}, "method": {"name": "r²SCAN supercell at one k-point, searched from several starting structures in PBEsol, corrected for its size, and set against HSE06's band edges", "program": "VASP 6.6.1, with our DFT code for the band edges and the permittivity, and pydefect 0.10.1 for the correction"}, "notes": ["Charges from +3 to −3 were calculated, in a supercell of 60 atoms whose images lie 12.0 Å apart. There, at one mean-value k-point, away from Γ, VASP relaxed 17 defect structures with PBEsol, and then, with r²SCAN, the best at each charge that the defect held. A relaxation stops, often at its first step in the second functional, once it is predicted to gain under 4 meV more in the first or 8 meV in the second, and that gain is counted. One that runs out of steps may have up to 50 meV left. The size correction (after Kumagai and Oba) uses a static permittivity of 25 to 26 by axis, from our DFT code's perturbation theory with r²SCAN. That functional gives this crystal a direct gap of only 0.34 eV, so the permittivity is a rough one, from a coarse k-mesh that avoids the points of high symmetry.", "This method has missed carriers that trap themselves on low-spin Co in its oxides, so it may miss one on Pd and Ru here, and a level near a band edge may in truth be deeper.", "The remaining notes are on the crystal's structure and ground state.", "Without spin–orbit coupling, the gap in r²SCAN of a compound of Pb, Bi or Po can be far wider than the real one, as it is in PbTe and Bi₂Te₃."], "caution": "Some of these results are doubtful; see the notes after them.", "values": {"host_band_gap_eV": 0.55, "stable_charges": [1, 0], "transition_levels": [{"charges": "+1/0", "above_valence_band_eV": 0.41, "below_conduction_band_eV": 0.15}], "formation_energy_with_fermi_level_at_valence_band_top_eV": {"+1": 4.05, "0": 4.46, "-2": 5.78, "-3": 6.73}, "formation_energy_with_fermi_level_in_mid_gap_eV": 4.33, "growth_for_these_energies": {"favours_the_defect": "most", "chemical_potentials_from_elements_at_0_K_eV": {"Bi": 0.0}, "in_equilibrium_with": ["the phases into which the crystal would decompose, in its place", "elemental Bi"]}, "unpaired_electrons": {"+1": 0, "0": 1}}, "structure": {"cell": {"a": 6.424, "c": 12.797}, "sites": [["Hf", "8d", 0.2403, 0.25, 0.125], ["Ru", "4a", 0, 0, 0], ["Pd", "4b", 0, 0, 0.5], ["Bi", "8d", 0.7517, 0.25, 0.125]], "relaxed_in": "r²SCAN", "starting_structure": "a calculated one from the Open Quantum Materials Database"}, "ground_state": {"method": "r²SCAN", "program": "our DFT code", "energy_above_hull_meV_per_atom": 31, "magnetic_order": "none"}, "notes_on_the_results": {"notes": ["Aligned by the mean electrostatic potential, HSE06's valence-band top lies 0.13 eV below r²SCAN's, and its conduction-band bottom 0.09 eV above r²SCAN's, whose gap is 0.33 eV with the supercell's settings. These values leave out spin–orbit coupling, which widens the ground state's gap by 0.03 eV. Unless it is said below, a deep level stays put while those edges move, so its depth changes by that edge's shift.", "No negative state was found to be stable in the gap (though the crossing (0/−1) lies only 0.06 eV inside the conduction band).", "At a charge of +1, its 2 nearest Ru (at first 2.77 Å away) move by under 0.05 Å on average, its 2 nearest Pd (at first 2.78 Å away) move about 0.1 Å inwards, and its 6 nearest Hf (at first 3.14 to 3.29 Å away) move by under 0.05 Å on average. At a charge of 0, with one unpaired electron and 58% of the atoms' spin on four Hf and one Pd, its 2 nearest Ru (at first 2.77 Å away) move by under 0.05 Å on average, its 2 nearest Pd (at first 2.78 Å away) move about 0.1 Å inwards, and its 6 nearest Hf (at first 3.14 to 3.29 Å away) move by under 0.05 Å on average.", "These energies put the crystal 31 meV per atom above its competing phases of other formulas, so it is taken as level with them, which narrows the chemical potentials' range or fixes them.", "These numbers aren't settled, and are only for information. With the Fermi level at the valence-band top, the formation energy came out at 5.07 eV at a charge of −1.", "At a charge of −2 and −3, where it isn't stable, the last carriers may be the band's own, which only so small a cell holds near the defect."], "on_the_method": {"known_error": "This sort of defect wasn't checked systematically, but donors' levels deeper than 0.1 eV were 0.4 eV from measured ones on average, and anion vacancies' 0.6 eV; formation energies were 0.5 eV off for Schottky and Frenkel pairs, nearly all in halides, and a like calculation of neutral oxygen vacancies was 0.8 eV off."}}, "run_times": {"this_property": ["Our DFT code, r²SCAN single point (12 atoms, 32 k-points): 10 s on 4 vCPUs (AMD EPYC).", "Our DFT code, HSE06 single point with band energies (12 atoms, 75 k-points, bands at 2 k-points): 2.3 min on 16 vCPUs (AMD EPYC).", "Our DFT code, r²SCAN single point with band energies (12 atoms, 75 k-points, bands at 4 k-points): 17 s on 4 vCPUs (AMD EPYC).", "Our DFT code, r²SCAN DFPT permittivity and Born charges with their ground state (12 atoms, 32 k-points): 19 min on 4 vCPUs (AMD EPYC).", "Our DFT code, r²SCAN DFPT Γ-point phonons with their ground state (12 atoms, 32 k-points): 15 min on 16 vCPUs (AMD EPYC).", "pydefect, finite-size charge corrections, 20 runs: 2 to 4 s each on 4 vCPUs, summing to 46 s.", "Its runs, timed or not, include those on the perfect crystal, and any on an element, but not those behind its hull of competing phases."]}}